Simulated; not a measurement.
{"formula": "V12Zn3Al", "space_group": "Pmmm", "property": "Bader charges", "method": {"name": "r²SCAN, with Bader's analysis of the density", "program": "our DFT code", "known_error": "In our tests on over 100 crystals, our DFT code's and VASP's mean charges of an element differed by 0.01 e in the median, and by about 0.3 e at most, in perchlorates, where our DFT code's match a calculation with all the electrons."}, "notes": ["Sites are numbered by element in the order of the structure's list, and are given only where an element's atoms differ by 0.05 e or more.", "A Bader charge is not an oxidation state: in a salt it's usually smaller, and in an alloy it also counts how the atoms share the space.", "Our own script averages the atoms' charges, and gives any maximum of the density on a bond between two like atoms of a non-metal or metalloid to those atoms.", "Electrons between the atoms, as in an electride, count as an atom's unless the density has a maximum there.", "The remaining notes are on the crystal's structure and ground state.", "r²SCAN can give a metal moments that are too large, or that the real one lacks, and can choose the wrong order."], "caution": "The crystal's structure or ground state is in some doubt; see the notes after the results.", "values": {"mean_charges_e": {"V": 0.31, "Zn": -1.1, "Al": -0.46}, "charges_of_unlike_sites_e": {"V1": 0.36, "V2": 0.26, "V3": 0.36, "V4": 0.28, "V5": 0.31}, "mean_basin_volumes_Å3": {"V": 13.0, "Zn": 16.5, "Al": 15.2}}, "structure": {"cell": {"a": 4.789, "b": 4.8, "c": 9.61}, "sites": [["V", "2m", 0, 0.2514, 0], ["V", "2n", 0, 0.2507, 0.5], ["V", "2s", 0.5, 0, 0.123], ["V", "2s", 0.5, 0, 0.3719], ["V", "4x", 0.25, 0.5, 0.2493], ["Zn", "1f", 0.5, 0.5, 0], ["Zn", "2q", 0, 0, 0.2497], ["Al", "1h", 0.5, 0.5, 0.5]], "relaxed_in": "r²SCAN", "starting_structure": "a calculated one from the Alexandria database"}, "ground_state": {"method": "r²SCAN", "program": "our DFT code", "energy_above_hull_meV_per_atom": 42, "magnetic_order": "antiferromagnetic"}, "notes_on_the_results": {"notes": ["The remaining notes are on the crystal's structure and ground state.", "In its magnetic order, a distortion strains the crystal by up to 0.3% and shifts atoms by up to 0.08 Å, which is averaged out in the structure that is given."]}, "run_times": {"this_property": ["Our DFT code, r²SCAN single point with Bader charges (16 atoms, 448 k-points, spin-polarised): 9.2 min on 16 vCPUs (Intel Xeon)."]}}